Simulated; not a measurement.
{"material": "amorphous SiO₂/largely crystalline HfO₂ with an oxide layer of 50% Y and 50% Zr", "family": "dipole layers between amorphous silica and largely crystalline hafnia", "design": {"dopant": "Y", "codopant": "Zr", "share": 50}, "added_cations_1e14_per_cm2": {"Y": 3.63, "Zr": 3.63}, "method": "Learned potentials made this structure. NEP89 quenched the two films, and PET-MAD relaxed them, and then, with every mass set to 25 u, melted the middle of the stack at 5000 K, held it at 3200 K for 4.5 ps, cooled it to 1400 K in 9 ps and then to 100 K, and relaxed it. r²SCAN at 500 eV (PAW, Γ point, dipole correction) then relaxed it for up to 12 steps, towards 0.12 eV/Å. Atoms tagged 0 stayed where the potentials put them, and those tagged 2 moved as one body. The undoped stacks' and crystalline oxides' values were calculated beforehand in the DFT code, with the same PAW files. A threshold shift is the vacuum step of a blank, which is the same stack with a layer of HfO₂, less this stack's.", "check_against_measurements": "This method missed its check: for six elements, differences between mean shifts were 0.32 V off, where 0.25 was allowed and predicting no change gives 0.44. That supports a large change's direction, and not its size. The other quantities are unchecked. Measured with Y alone, in other stacks: −0.14 V for 0.1 nm of its oxide, and −0.22 V for 0.7 nm (Zheng et al., IEEE Transactions on Electron Devices, 2022). No measured shift was compared for Zr.", "limits": "There is no silicon channel, gate metal or fixed charge, and the layer was put at the interface by hand. The potentials have no explicit long-range electrostatics. PET-MAD's energies favour large dipoles more than r²SCAN's do, so it probably exaggerates differences between layers. The slab's free faces can set its gap. The melt's height is fixed by an assumed volume for each oxide, which the added thickness mostly repeats.", "note": "This is one small glass. Its step scatters from glass to glass by 0.6 to 1.2 V, depending on the layer, so only the mean of many is a prediction. A state's shares are as the DFT code divides it among the atoms, and another division would give other shares.", "zero_of_the_shifts": "The blank only adds HfO₂ to HfO₂, which should shift nothing, yet its vacuum step lies 0.26 ± 0.05 V from that of the stack with no layer, for an unknown cause. So the zero of these shifts is unsure by about that much, and those from the blank were mostly more negative than the measured ones.", "threshold_shift_of_all_cells_V": {"mean": -0.286, "standard_error": 0.068, "cells": 128, "mean_from_the_stack_with_no_layer": -0.021}, "r2SCAN": {"vacuum_step_hafnia_less_silica_eV": -1.451, "slab_gap_eV": 4.304, "highest_filled_state_shares": {"O": 0.95, "Si": 0.0, "Hf": 0.03, "Zr": 0.01, "Y": 0.02}, "lowest_empty_state_shares": {"O": 0.4, "Si": 0.0, "Hf": 0.51, "Zr": 0.08, "Y": 0.0}, "threshold_shift_V": -0.093, "largest_force_left_eV_per_angstrom": 0.064, "dopants": {"Y": {"effective_coordination_number": 5.15, "oxygen_bond_angstrom": 2.267, "share_of_its_oxygens_on_Si": 0.39, "share_of_its_oxygens_on_Hf": 0.61}, "Zr": {"effective_coordination_number": 5.53, "oxygen_bond_angstrom": 2.092, "share_of_its_oxygens_on_Si": 0.33, "share_of_its_oxygens_on_Hf": 0.67}}, "Si_O_Si_bridges": 42, "oxygens_on_one_Si": 12, "O_O_bonds": 0}, "structure_from_the_learned_potentials": {"cell_angstrom": [10.5, 10.5, 29.0], "elements": "O Si Si Si O O O Si O O O O O O O Si O O Si Si O O Si O O Si O O Si O Si O Si O Si O O O Si O O O O O Si Si O O O Si O O O O Si O O Si O O O O O Si O Si O Si Si Si O O O O O Hf O Hf O O Hf Hf Hf Hf Hf O O O Hf O O O O Hf O Hf O O O O O O O O O O O O O Hf O Hf Hf O Hf Hf O O O O Hf Hf O O O Hf O O Hf O Hf Hf Hf O O O Hf O O O O Hf O O O O O O Zr O O Y Zr O O Y Zr O Y O O O O Y Zr O", "tags": "1110101001101010110001001000111010000111111011110110101010000101001110101111211111112121212222212212122212221221222111112111222111222211221221211111111111111111111111", "positions_angstrom": [[8.49, 6.127, 13.451], [5.895, 9.248, 10.182], [3.614, 7.224, 10.119], [6.634, 8.382, 7.35], [5.28, 3.513, 10.703], [3.826, 2.789, 8.665], [6.826, 8.588, 11.369], [9.465, 2.589, 8.118], [0.504, 2.255, 7.654], [10.013, 7.407, 14.961], [2.275, 7.176, 9.168], [0.215, 10.23, 7.611], [3.325, 9.769, 12.118], [9.564, 5.928, 5.93], [5.487, 0.177, 10.904], [0.152, 10.073, 5.976], [8.41, 5.702, 16.216], [6.681, 4.356, 14.089], [8.408, 1.641, 5.681], [4.251, 2.934, 7.125], [5.741, 6.997, 7.352], [4.364, 1.195, 13.418], [5.97, 5.375, 7.273], [7.142, 5.053, 6.209], [6.946, 5.292, 11.438], [5.689, 0.572, 5.943], [8.088, 7.968, 6.807], [10.138, 7.206, 8.241], [9.72, 0.933, 10.463], [0.962, 5.547, 12.428], [5.885, 4.942, 10.245], [8.391, 1.663, 7.316], [3.799, 3.025, 10.268], [6.766, 9.087, 8.792], [2.854, 0.858, 5.989], [1.548, 0.157, 5.316], [4.211, 0.313, 5.273], [0.725, 0.669, 9.823], [0.669, 6.841, 9.432], [1.643, 2.058, 16.451], [4.704, 6.033, 10.049], [9.213, 8.948, 12.704], [2.811, 4.224, 10.736], [4.683, 4.481, 6.826], [8.503, 6.788, 15.013], [2.868, 8.37, 12.757], [4.476, 8.552, 9.818], [9.194, 2.246, 9.674], [3.076, 2.492, 6.064], [10.062, 2.823, 12.643], [0.634, 5.247, 9.791], [6.43, 4.784, 8.708], [0.061, 7.582, 10.726], [9.149, 4.119, 7.721], [7.581, 4.806, 12.87], [2.651, 0.53, 7.599], [3.048, 7.233, 11.629], [9.586, 7.378, 6.707], [9.504, 0.503, 5.282], [8.792, 3.213, 5.282], [6.974, 1.133, 5.092], [3.393, 1.664, 11.009], [6.045, 9.573, 6.437], [4.235, 0.607, 11.931], [5.433, 1.809, 6.979], [8.686, 4.574, 6.227], [8.518, 10.367, 10.674], [7.89, 9.628, 12.055], [1.303, 4.622, 11.135], [1.196, 0.878, 8.233], [0.637, 3.221, 11.528], [10.424, 8.464, 5.81], [10.291, 2.524, 18.283], [3.254, 2.703, 18.451], [1.46, 2.574, 20.23], [8.464, 6.383, 18.323], [10.267, 1.223, 22.093], [3.242, 4.092, 19.861], [5.057, 5.116, 20.035], [8.584, 7.823, 20.226], [6.874, 9.088, 19.775], [10.284, 3.92, 19.804], [10.275, 9.222, 19.723], [0.24, 8.924, 16.393], [6.767, 5.002, 23.481], [1.445, 5.113, 20.085], [5.018, 8.954, 23.846], [6.688, 5.124, 18.084], [5.018, 7.586, 22.375], [4.876, 6.611, 16.487], [3.262, 3.751, 21.895], [6.766, 6.47, 22.087], [10.27, 3.751, 21.898], [10.266, 5.0, 23.484], [3.265, 1.222, 22.09], [8.495, 1.378, 18.185], [5.014, 3.705, 23.846], [1.519, 8.95, 23.847], [5.068, 7.868, 20.253], [10.266, 6.47, 22.091], [5.239, 10.358, 19.622], [1.519, 3.704, 23.858], [1.516, 0.893, 23.908], [8.516, 0.897, 23.907], [4.944, 9.692, 15.737], [8.513, 6.148, 23.905], [6.774, 3.749, 21.898], [5.018, 0.895, 23.9], [5.046, 2.598, 20.241], [5.017, 2.336, 22.374], [6.774, 8.999, 21.892], [1.591, 1.387, 18.429], [1.516, 7.585, 22.372], [1.516, 6.147, 23.905], [8.517, 7.587, 22.373], [3.703, 8.056, 16.038], [10.416, 5.19, 18.012], [10.495, 10.398, 17.92], [6.784, 2.501, 18.365], [1.465, 7.834, 20.087], [10.267, 10.247, 23.478], [3.394, 9.353, 19.716], [1.573, 10.347, 19.907], [7.371, 7.916, 15.187], [3.268, 6.471, 22.091], [6.769, 10.251, 23.477], [10.269, 9.0, 21.891], [8.539, 2.588, 20.202], [6.768, 3.914, 19.831], [8.502, 10.358, 19.681], [1.516, 2.338, 22.382], [8.519, 2.34, 22.38], [3.266, 10.247, 23.477], [8.522, 3.705, 23.856], [1.735, 7.468, 16.603], [8.535, 5.12, 19.861], [3.266, 5.0, 23.482], [6.77, 1.222, 22.087], [5.054, 2.177, 16.413], [5.018, 6.147, 23.908], [8.52, 8.954, 23.848], [5.056, 6.536, 18.514], [3.266, 8.999, 21.89], [3.563, 8.06, 18.241], [7.254, 0.062, 17.261], [1.273, 8.61, 13.067], [0.074, 2.501, 14.125], [6.861, 7.711, 18.299], [10.373, 7.228, 12.651], [9.878, 1.268, 12.078], [8.503, 2.568, 16.398], [3.496, 0.988, 15.406], [1.506, 6.532, 18.485], [9.298, 9.982, 15.4], [3.558, 7.861, 14.088], [6.674, 3.771, 16.181], [7.031, 9.84, 15.352], [3.28, 0.216, 17.975], [0.093, 10.492, 13.799], [7.262, 10.395, 13.358], [10.049, 7.834, 18.11], [1.654, 9.952, 15.391], [8.728, 3.697, 12.531], [10.472, 3.405, 16.207], [4.916, 1.533, 18.371], [3.217, 5.478, 18.319]]}, "structure_after_r2SCAN": {"cell_angstrom": [10.5, 10.5, 29.0], "elements": "O Si Si Si O O O Si O O O O O O O Si O O Si Si O O Si O O Si O O Si O Si O Si O Si O O O Si O O O O O Si Si O O O Si O O O O Si O O Si O O O O O Si O Si O Si Si Si O O O O O Hf O Hf O O Hf Hf Hf Hf Hf O O O Hf O O O O Hf O Hf O O O O O O O O O O O O O Hf O Hf Hf O Hf Hf O O O O Hf Hf O O O Hf O O Hf O Hf Hf Hf O O O Hf O O O O Hf O O O O O O Zr O O Y Zr O O Y Zr O Y O O O O Y Zr O", "tags": "1110101001101010110001001000111010000111111011110110101010000101001110101111211111112121212222212212122212221221222111112111222111222211221221211111111111111111111111", "positions_angstrom": [[8.746, 6.17, 13.324], [5.944, 9.284, 10.181], [3.695, 7.243, 10.06], [6.634, 8.382, 7.35], [5.346, 3.554, 10.71], [3.826, 2.789, 8.665], [6.862, 8.659, 11.402], [9.465, 2.589, 8.118], [0.504, 2.255, 7.654], [10.397, 7.388, 14.81], [2.406, 7.117, 9.044], [0.215, 10.23, 7.611], [3.43, 9.872, 12.068], [9.564, 5.928, 5.93], [5.568, 0.26, 10.783], [0.152, 10.073, 5.976], [8.957, 5.594, 16.022], [6.985, 4.346, 14.018], [8.408, 1.641, 5.681], [4.251, 2.934, 7.125], [5.741, 6.997, 7.352], [4.675, 1.243, 13.292], [5.97, 5.375, 7.273], [7.142, 5.053, 6.209], [7.136, 5.28, 11.377], [5.689, 0.572, 5.943], [8.088, 7.968, 6.807], [10.138, 7.206, 8.241], [9.766, 0.935, 10.444], [1.042, 5.492, 12.328], [5.983, 4.97, 10.262], [8.391, 1.663, 7.316], [3.868, 3.086, 10.25], [6.766, 9.087, 8.792], [2.854, 0.858, 5.989], [1.548, 0.157, 5.316], [4.211, 0.313, 5.273], [0.767, 0.661, 9.816], [0.785, 6.857, 9.33], [2.274, 2.012, 16.256], [4.854, 6.117, 10.119], [9.386, 8.929, 12.617], [2.92, 4.335, 10.65], [4.683, 4.481, 6.826], [8.894, 6.751, 14.901], [3.054, 8.438, 12.675], [4.513, 8.606, 9.815], [9.211, 2.241, 9.67], [3.076, 2.492, 6.064], [10.304, 2.832, 12.523], [0.686, 5.269, 9.69], [6.43, 4.784, 8.708], [0.299, 7.674, 10.621], [9.149, 4.119, 7.721], [7.838, 4.833, 12.787], [2.651, 0.53, 7.599], [3.057, 7.295, 11.537], [9.586, 7.378, 6.707], [9.504, 0.503, 5.282], [8.792, 3.213, 5.282], [6.974, 1.133, 5.092], [3.444, 1.747, 11.018], [6.045, 9.573, 6.437], [4.368, 0.684, 11.84], [5.433, 1.809, 6.979], [8.686, 4.574, 6.227], [8.582, 10.361, 10.651], [8.033, 9.619, 12.047], [1.384, 4.629, 11.005], [1.196, 0.878, 8.233], [0.786, 3.174, 11.308], [10.424, 8.464, 5.81], [10.963, 2.392, 18.088], [4.005, 2.508, 18.176], [2.187, 2.44, 19.967], [9.143, 6.265, 18.147], [10.977, 1.046, 21.829], [3.935, 3.9, 19.583], [5.71, 4.963, 19.798], [9.248, 7.654, 19.952], [7.538, 8.999, 19.455], [10.985, 3.81, 19.562], [10.959, 9.083, 19.498], [0.795, 8.822, 16.172], [7.477, 4.825, 23.218], [2.139, 4.975, 19.814], [5.728, 8.777, 23.582], [7.356, 5.006, 17.896], [5.728, 7.409, 22.112], [5.516, 6.42, 16.226], [3.973, 3.574, 21.632], [7.477, 6.293, 21.823], [10.98, 3.574, 21.635], [10.976, 4.823, 23.221], [3.975, 1.045, 21.827], [9.166, 1.269, 18.087], [5.724, 3.528, 23.583], [2.23, 8.774, 23.584], [5.762, 7.696, 19.974], [10.976, 6.293, 21.828], [5.836, 10.19, 19.507], [2.229, 3.527, 23.595], [2.226, 0.716, 23.644], [9.227, 0.72, 23.643], [5.46, 9.538, 15.633], [9.223, 5.972, 23.642], [7.484, 3.572, 21.635], [5.728, 0.718, 23.636], [5.751, 2.427, 19.998], [5.727, 2.159, 22.111], [7.484, 8.822, 21.629], [2.28, 1.252, 18.213], [2.226, 7.408, 22.109], [2.226, 5.97, 23.642], [9.228, 7.41, 22.11], [4.331, 7.858, 15.818], [11.077, 5.069, 17.758], [11.147, 10.28, 17.726], [7.447, 2.415, 18.138], [2.194, 7.686, 19.834], [10.977, 10.07, 23.215], [4.028, 9.172, 19.482], [2.239, 10.21, 19.702], [7.798, 7.896, 15.143], [3.979, 6.294, 21.827], [7.479, 10.074, 23.214], [10.979, 8.823, 21.628], [9.22, 2.41, 19.938], [7.42, 3.791, 19.601], [9.227, 10.213, 19.532], [2.226, 2.161, 22.118], [9.229, 2.163, 22.116], [3.976, 10.07, 23.214], [9.232, 3.528, 23.593], [2.334, 7.398, 16.342], [9.229, 4.951, 19.645], [3.976, 4.822, 23.219], [7.48, 1.044, 21.824], [5.828, 1.844, 16.166], [5.729, 5.97, 23.645], [9.23, 8.777, 23.585], [5.736, 6.379, 18.269], [3.976, 8.822, 21.627], [4.191, 7.866, 17.986], [7.646, -0.103, 17.456], [1.473, 8.636, 13.048], [0.469, 2.508, 13.944], [7.533, 7.576, 18.034], [10.606, 7.269, 12.523], [9.969, 1.283, 12.044], [9.13, 2.376, 16.239], [4.01, 0.877, 15.279], [2.216, 6.402, 18.225], [9.698, 9.943, 15.382], [3.927, 7.913, 13.886], [7.276, 3.593, 16.02], [7.493, 9.82, 15.365], [3.922, 0.038, 17.76], [0.381, 10.552, 13.718], [7.526, 10.406, 13.389], [10.732, 7.704, 17.902], [2.038, 10.005, 15.177], [8.997, 3.738, 12.465], [11.074, 3.314, 16.041], [5.673, 1.273, 18.157], [3.893, 5.294, 18.046]]}, "run_times": ["melt and quench of 2 cells with the learned potential PET-MAD, 64 runs (166 atoms): 2,063 to 6,118 s each on 4 vCPUs (AMD EPYC, Intel Xeon).", "r²SCAN relaxation, 128 runs (166 atoms): 125 to 1,102 s each on 16 vCPUs (AMD EPYC, Intel Xeon).", "HSE06 single point, 4 runs (166 atoms): 423 to 1,475 s each on 16 vCPUs (AMD EPYC, Intel Xeon)."]}